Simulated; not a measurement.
{"material": "amorphous SiO₂/largely crystalline HfO₂ with an oxide layer of 50% Mo and 50% Ti", "family": "dipole layers between amorphous silica and largely crystalline hafnia", "design": {"dopant": "Mo", "codopant": "Ti", "share": 50}, "added_cations_1e14_per_cm2": {"Mo": 3.63, "Ti": 3.63}, "method": "Learned potentials made this structure. NEP89 quenched the two films, and PET-MAD relaxed them, and then, with every mass set to 25 u, melted the middle of the stack at 5000 K, held it at 3200 K for 4.5 ps, cooled it to 1400 K in 9 ps and then to 100 K, and relaxed it. r²SCAN at 500 eV (PAW, Γ point, dipole correction) then relaxed it for up to 12 steps, towards 0.12 eV/Å. Atoms tagged 0 stayed where the potentials put them, and those tagged 2 moved as one body. The undoped stacks' and crystalline oxides' values were calculated beforehand in the DFT code, with the same PAW files. A threshold shift is the vacuum step of a blank, which is the same stack with a layer of HfO₂, less this stack's.", "check_against_measurements": "This method missed its check: for six elements, differences between mean shifts were 0.32 V off, where 0.25 was allowed and predicting no change gives 0.44. That supports a large change's direction, and not its size. The other quantities are unchecked. No measured shift was compared for Mo. Measured with Ti alone, in other stacks: about +0.25 V for 1 nm of its oxide (Maeng et al., Applied Physics Letters 96, 082905, 2010).", "limits": "There is no silicon channel, gate metal or fixed charge, and the layer was put at the interface by hand. The potentials have no explicit long-range electrostatics. PET-MAD's energies favour large dipoles more than r²SCAN's do, so it probably exaggerates differences between layers. The slab's free faces can set its gap. The melt's height is fixed by an assumed volume for each oxide, which the added thickness mostly repeats.", "note": "This is one small glass. Its step scatters from glass to glass by 0.6 to 1.2 V, depending on the layer, so only the mean of many is a prediction. A state's shares are as the DFT code divides it among the atoms, and another division would give other shares.", "zero_of_the_shifts": "The blank only adds HfO₂ to HfO₂, which should shift nothing, yet its vacuum step lies 0.26 ± 0.05 V from that of the stack with no layer, for an unknown cause. So the zero of these shifts is unsure by about that much, and those from the blank were mostly more negative than the measured ones.", "threshold_shift_of_all_cells_V": {"mean": -0.268, "standard_error": 0.067, "cells": 127, "mean_from_the_stack_with_no_layer": -0.002}, "r2SCAN": {"vacuum_step_hafnia_less_silica_eV": -0.527, "slab_gap_eV": 1.846, "highest_filled_state_shares": {"O": 0.96, "Si": 0.0, "Hf": 0.04, "Ti": 0.0, "Mo": 0.0}, "lowest_empty_state_shares": {"O": 0.37, "Si": 0.0, "Hf": 0.01, "Ti": 0.11, "Mo": 0.51}, "threshold_shift_V": -0.527, "largest_force_left_eV_per_angstrom": 0.099, "dopants": {"Mo": {"effective_coordination_number": 4.1, "oxygen_bond_angstrom": 1.793, "share_of_its_oxygens_on_Si": 0.17, "share_of_its_oxygens_on_Hf": 0.44}, "Ti": {"effective_coordination_number": 4.66, "oxygen_bond_angstrom": 1.878, "share_of_its_oxygens_on_Si": 0.06, "share_of_its_oxygens_on_Hf": 0.62}}, "Si_O_Si_bridges": 45, "oxygens_on_one_Si": 5, "O_O_bonds": 0}, "structure_from_the_learned_potentials": {"cell_angstrom": [10.5, 10.5, 30.0], "elements": "O Si O O O Si Si Si Si O O Si O O Si O O Si O O O Si O O O O O Si Si Si O O O O O Si O Si O Si O O O Si Si O O O Si Si O O Si O Si O O O O O O Si O O Si O O O O O O Si Hf O O Hf O Hf O Hf O O Hf O Hf O O O O O Hf Hf Hf O O Hf O O O Hf O Hf O Hf O O O O Hf Hf Hf Hf O Hf O O O Hf O O O O O Hf O Hf O O O O Hf O O O O Hf O O O O O Hf O O O O Ti O O O O Ti Ti O O O Ti Mo Mo O O O O Mo O O O O O O O Mo", "tags": "0001011010000111101011011110001101000101110000011001111010000110010101112222112111222211111122212211222211112211122221122121221111122111212222111111111111111111111111111111", "positions_angstrom": [[9.705, 2.914, 5.32], [5.353, 4.503, 6.731], [2.316, 9.972, 5.845], [6.106, 3.72, 10.635], [0.91, 6.389, 7.66], [9.198, 5.773, 13.077], [5.146, 0.003, 11.714], [0.956, 6.766, 6.061], [1.3, 6.993, 11.696], [6.154, 0.969, 7.926], [7.594, 1.298, 5.758], [10.492, 2.656, 8.47], [0.578, 3.699, 7.375], [7.986, 8.536, 10.407], [4.854, 2.719, 10.89], [1.316, 7.155, 10.055], [2.169, 10.069, 10.201], [9.18, 1.547, 6.097], [5.29, 10.097, 10.145], [6.654, 5.392, 6.351], [1.026, 3.606, 11.619], [2.18, 9.862, 11.812], [1.204, 1.643, 8.848], [1.032, 0.317, 12.476], [5.17, 6.985, 13.895], [5.395, 1.6, 11.927], [9.006, 4.554, 11.99], [7.882, 5.614, 7.357], [3.874, 9.891, 6.381], [2.011, 6.292, 8.846], [10.35, 6.7, 12.364], [6.377, 6.294, 9.974], [5.508, 2.968, 6.214], [2.362, 5.792, 11.932], [10.183, 0.298, 5.747], [0.75, 9.684, 6.31], [4.953, 0.424, 5.679], [7.455, 7.422, 9.54], [9.308, 1.839, 7.695], [2.321, 4.418, 11.105], [10.14, 0.055, 10.291], [3.616, 3.543, 11.473], [0.666, 5.363, 5.238], [6.073, 1.426, 6.361], [3.725, 6.947, 6.544], [9.153, 5.271, 6.512], [5.13, 4.514, 8.352], [2.27, 4.812, 9.51], [9.943, 3.407, 11.357], [10.303, 4.247, 6.054], [4.221, 5.457, 6.086], [9.815, 3.354, 9.746], [0.936, 0.084, 9.283], [8.959, 10.108, 12.735], [6.316, 4.744, 9.434], [3.804, 10.355, 7.945], [9.504, 1.994, 12.004], [2.442, 7.147, 5.608], [4.506, 8.368, 6.306], [0.769, 9.697, 7.943], [0.193, 8.203, 5.844], [7.555, 9.945, 13.457], [6.274, 9.717, 12.522], [7.91, 7.113, 8.007], [4.909, 0.551, 8.895], [1.862, 8.371, 12.279], [7.689, 4.542, 8.578], [4.368, 1.938, 9.553], [3.37, 6.848, 8.14], [3.672, 10.21, 12.305], [7.792, 6.546, 13.383], [10.02, 0.474, 11.864], [0.948, 6.524, 24.323], [0.94, 2.522, 22.755], [0.948, 5.047, 22.939], [4.446, 1.27, 24.336], [0.987, 0.614, 19.089], [2.699, 10.032, 19.449], [2.698, 5.373, 24.755], [0.923, 2.156, 20.666], [6.39, 6.531, 20.325], [10.031, 1.638, 17.048], [6.196, 3.933, 23.229], [6.198, 0.122, 24.762], [0.945, 1.267, 24.335], [7.944, 10.3, 22.941], [8.288, 5.965, 18.219], [6.212, 10.328, 17.011], [6.274, 9.017, 21.096], [5.856, 7.714, 16.428], [6.428, 6.659, 18.093], [4.491, 2.382, 20.66], [7.947, 6.523, 24.326], [4.443, 7.77, 22.748], [0.946, 10.302, 22.934], [9.62, 4.723, 19.32], [2.695, 2.564, 24.71], [7.942, 2.523, 22.75], [0.636, 3.177, 18.994], [0.989, 8.214, 17.025], [6.199, 7.813, 24.703], [7.946, 1.271, 24.334], [4.447, 10.298, 22.947], [2.696, 3.931, 23.234], [9.491, 6.339, 20.648], [6.097, 1.1, 20.585], [2.713, 3.71, 20.962], [2.774, 9.554, 17.308], [6.196, 9.185, 23.231], [9.695, 9.188, 23.22], [6.146, 10.093, 19.25], [2.894, 5.086, 19.373], [4.48, 8.97, 19.234], [4.447, 6.518, 24.331], [2.69, 7.816, 24.701], [9.689, 2.567, 24.712], [7.942, 7.773, 22.741], [0.876, 7.378, 20.663], [2.847, 6.458, 20.882], [9.697, 5.378, 24.753], [4.446, 5.047, 22.94], [6.148, 3.553, 21.18], [9.697, 7.818, 24.691], [4.582, 7.489, 20.631], [4.443, 2.519, 22.75], [2.695, 9.184, 23.226], [1.304, 8.448, 19.023], [9.601, 1.18, 20.418], [0.991, 5.756, 19.337], [9.929, 7.21, 16.349], [8.044, 7.729, 20.648], [9.698, 0.123, 24.751], [6.197, 5.371, 24.754], [9.746, 8.826, 21.078], [4.309, 0.068, 14.989], [7.812, 2.353, 20.615], [2.692, 0.121, 24.754], [7.277, 8.431, 18.794], [7.946, 5.05, 22.938], [0.949, 7.772, 22.737], [6.193, 2.564, 24.705], [9.694, 3.935, 23.235], [4.467, 6.282, 18.817], [2.666, 8.946, 21.127], [2.36, 1.684, 16.635], [2.196, 6.59, 17.029], [3.909, 2.581, 17.577], [8.086, 3.448, 19.089], [7.154, 0.825, 14.375], [9.781, 9.499, 17.817], [7.172, 5.725, 15.939], [9.074, 5.67, 16.254], [0.884, 3.13, 17.006], [1.096, 9.561, 15.454], [2.545, 3.95, 17.603], [10.035, 4.405, 17.186], [2.506, 0.004, 15.873], [9.687, 0.6, 18.456], [5.817, 0.741, 15.62], [5.336, 2.32, 16.266], [7.881, 0.741, 18.793], [9.569, 5.185, 14.537], [4.178, 4.873, 15.619], [6.562, 7.154, 14.796], [2.761, 1.147, 20.783], [4.494, 3.579, 18.985], [1.38, 3.925, 15.404], [9.73, 3.624, 21.138], [4.225, 1.086, 18.66], [7.452, 8.84, 14.619], [2.251, 6.469, 14.371], [2.537, 5.394, 15.642]]}, "structure_after_r2SCAN": {"cell_angstrom": [10.5, 10.5, 30.0], "elements": "O Si O O O Si Si Si Si O O Si O O Si O O Si O O O Si O O O O O Si Si Si O O O O O Si O Si O Si O O O Si Si O O O Si Si O O Si O Si O O O O O O Si O O Si O O O O O O Si Hf O O Hf O Hf O Hf O O Hf O Hf O O O O O Hf Hf Hf O O Hf O O O Hf O Hf O Hf O O O O Hf Hf Hf Hf O Hf O O O Hf O O O O O Hf O Hf O O O O Hf O O O O Hf O O O O O Hf O O O O Ti O O O O Ti Ti O O O Ti Mo Mo O O O O Mo O O O O O O O Mo", "tags": "0001011010000111101011011110001101000101110000011001111010000110010101112222112111222211111122212211222211112211122221122121221111122111212222111111111111111111111111111111", "positions_angstrom": [[9.705, 2.914, 5.32], [5.353, 4.503, 6.731], [2.316, 9.972, 5.845], [6.177, 3.686, 10.607], [0.91, 6.389, 7.66], [9.542, 5.679, 13.234], [5.349, -0.012, 11.711], [0.956, 6.766, 6.061], [1.435, 7.008, 11.677], [6.154, 0.969, 7.926], [7.594, 1.298, 5.758], [10.492, 2.656, 8.47], [0.578, 3.699, 7.375], [8.001, 8.541, 10.393], [4.925, 2.698, 10.892], [1.355, 7.181, 10.043], [2.326, 10.08, 10.164], [9.18, 1.547, 6.097], [5.393, 10.107, 10.124], [6.654, 5.392, 6.351], [1.152, 3.564, 11.609], [2.39, 9.859, 11.785], [1.204, 1.643, 8.848], [1.28, 0.367, 12.422], [5.627, 7.086, 14.216], [5.489, 1.594, 11.92], [9.206, 4.495, 12.138], [7.882, 5.614, 7.357], [3.874, 9.891, 6.381], [2.011, 6.292, 8.846], [10.548, 6.671, 12.415], [6.394, 6.288, 9.979], [5.508, 2.968, 6.214], [2.492, 5.806, 11.854], [10.183, 0.298, 5.747], [0.75, 9.684, 6.31], [4.953, 0.424, 5.679], [7.466, 7.42, 9.541], [9.308, 1.839, 7.695], [2.41, 4.411, 11.076], [10.285, -0.014, 10.292], [3.716, 3.567, 11.456], [0.666, 5.363, 5.238], [6.073, 1.426, 6.361], [3.725, 6.947, 6.544], [9.153, 5.271, 6.512], [5.13, 4.514, 8.352], [2.274, 4.805, 9.485], [10.066, 3.358, 11.394], [10.303, 4.247, 6.054], [4.221, 5.457, 6.086], [9.863, 3.355, 9.78], [1.048, 0.07, 9.274], [9.294, 9.925, 12.672], [6.322, 4.742, 9.431], [3.804, 10.355, 7.945], [9.655, 1.917, 12.001], [2.442, 7.147, 5.608], [4.506, 8.368, 6.306], [0.769, 9.697, 7.943], [0.193, 8.203, 5.844], [7.883, 9.944, 13.39], [6.566, 9.801, 12.489], [7.91, 7.113, 8.007], [4.909, 0.551, 8.895], [2.005, 8.382, 12.249], [7.689, 4.542, 8.578], [4.376, 1.924, 9.573], [3.37, 6.848, 8.14], [3.894, 10.11, 12.314], [8.19, 6.494, 13.624], [10.252, 0.429, 11.851], [1.988, 6.345, 24.423], [1.98, 2.343, 22.854], [1.988, 4.868, 23.039], [5.486, 1.091, 24.435], [2.015, 0.497, 19.198], [3.713, 9.883, 19.538], [3.737, 5.195, 24.855], [1.973, 2.031, 20.77], [7.357, 6.394, 20.415], [11.014, 1.528, 17.195], [7.235, 3.754, 23.329], [7.238, -0.057, 24.861], [1.984, 1.088, 24.434], [8.984, 10.122, 23.04], [9.219, 5.768, 18.365], [7.264, 10.285, 17.1], [7.309, 8.865, 21.186], [6.51, 7.698, 16.696], [7.345, 6.528, 18.228], [5.507, 2.231, 20.76], [8.986, 6.344, 24.425], [5.482, 7.592, 22.847], [1.986, 10.123, 23.033], [10.628, 4.571, 19.424], [3.734, 2.385, 24.809], [8.981, 2.345, 22.849], [1.731, 3.09, 19.089], [1.924, 8.077, 17.119], [7.238, 7.634, 24.802], [8.985, 1.093, 24.433], [5.487, 10.119, 23.046], [3.736, 3.753, 23.333], [10.494, 6.173, 20.746], [7.064, 0.938, 20.628], [3.712, 3.545, 21.089], [3.699, 9.432, 17.399], [7.236, 9.006, 23.33], [10.735, 9.009, 23.319], [7.165, 9.905, 19.323], [3.833, 4.902, 19.474], [5.49, 8.803, 19.311], [5.486, 6.339, 24.43], [3.73, 7.637, 24.8], [10.728, 2.389, 24.811], [8.982, 7.594, 22.84], [1.867, 7.229, 20.75], [3.805, 6.267, 20.992], [10.737, 5.2, 24.853], [5.485, 4.868, 23.04], [7.181, 3.375, 21.263], [10.736, 7.64, 24.79], [5.517, 7.333, 20.738], [5.482, 2.341, 22.85], [3.734, 9.005, 23.325], [2.324, 8.314, 19.125], [10.659, 1.032, 20.554], [1.969, 5.676, 19.35], [10.823, 7.068, 16.47], [9.042, 7.562, 20.749], [10.737, -0.055, 24.851], [7.236, 5.193, 24.853], [10.757, 8.657, 21.162], [5.18, -0.068, 15.133], [8.823, 2.144, 20.708], [3.731, -0.057, 24.854], [8.295, 8.262, 18.869], [8.985, 4.872, 23.038], [1.988, 7.594, 22.836], [7.233, 2.386, 24.804], [10.734, 3.756, 23.334], [5.392, 6.109, 18.938], [3.735, 8.768, 21.218], [3.275, 1.572, 16.725], [3.132, 6.518, 16.892], [4.822, 2.443, 17.656], [9.162, 3.215, 19.179], [7.771, 0.882, 14.263], [10.798, 9.371, 17.943], [7.95, 5.833, 16.216], [9.883, 5.587, 16.428], [1.819, 3.038, 17.084], [2.024, 9.394, 15.53], [3.526, 3.889, 17.594], [10.975, 4.309, 17.26], [3.405, -0.119, 15.978], [10.715, 0.466, 18.602], [6.687, 0.646, 15.726], [6.245, 2.239, 16.357], [8.916, 0.541, 18.996], [10.111, 5.098, 14.622], [5.099, 4.714, 15.528], [7.074, 7.197, 15.035], [3.799, 0.981, 20.892], [5.417, 3.42, 19.082], [2.266, 3.761, 15.44], [10.797, 3.481, 21.23], [5.148, 0.93, 18.68], [7.757, 8.951, 14.659], [3.131, 6.145, 14.222], [3.453, 5.222, 15.59]]}, "run_times": ["melt and quench of 2 cells with the learned potential PET-MAD, 64 runs (172 atoms): 2,129 to 6,232 s each on 4 vCPUs (AMD EPYC, Intel Xeon).", "r²SCAN relaxation, 128 runs (172 atoms): 163 to 1,168 s each on 16 vCPUs (AMD EPYC, Intel Xeon).", "HSE06 single point, 4 runs (172 atoms): 788 to 1,011 s each on 16 vCPUs (AMD EPYC)."]}